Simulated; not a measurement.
{"formula": "ZrTaPt4", "space_group": "C2/m", "property": "Bader charges", "method": {"name": "r²SCAN, with Bader's analysis of the density", "program": "our DFT code", "known_error": "In our tests on over 100 crystals, our DFT code's and VASP's mean charges of an element differed by 0.01 e in the median, and by about 0.3 e at most, in perchlorates, where our DFT code's match a calculation with all the electrons."}, "notes": ["A Bader charge is not an oxidation state: in a salt it's usually smaller, and in an alloy it also counts how the atoms share the space.", "Our own script averages the atoms' charges, and gives any maximum of the density on a bond between two like atoms of a non-metal or metalloid to those atoms.", "Electrons between the atoms, as in an electride, count as an atom's unless the density has a maximum there.", "The values leave out spin–orbit coupling."], "structure": {"cell": {"a": 9.223, "b": 3.432, "c": 6.866, "beta": 111.84}, "sites": [["Zr", "2a", 0, 0, 0], ["Ta", "2c", 0, 0, 0.5], ["Pt", "4i", 0.3375, 0, 0.1814], ["Pt", "4i", 0.3415, 0, 0.6601]], "relaxed_in": "r²SCAN", "starting_structure": "a calculated one from the Alexandria database"}, "values": {"mean_charges_e": {"Zr": 1.91, "Ta": 1.81, "Pt": -0.93}, "mean_basin_volumes_Å3": {"Zr": 11.9, "Ta": 12.0, "Pt": 19.2}}, "ground_state": {"method": "r²SCAN", "program": "our DFT code", "energy_above_hull_meV_per_atom": 22, "magnetic_order": "none"}, "run_times": {"this_property": ["Our DFT code, r²SCAN single point with Bader charges (6 atoms, 945 k-points): 37 s on 4 vCPUs (AMD EPYC)."]}}